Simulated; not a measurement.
{"formula": "YbHAt", "space_group": "P4/nmm", "property": "relaxed structure and formation energy", "method": {"name": "r²SCAN+rVV10", "program": "our DFT code", "known_error": "On layered crystals in our tests, it missed measured formation enthalpies by 0.08 eV per atom and volumes by 1.9% on average."}, "notes": ["The values with spin–orbit coupling rest on a further run, with no atom moved. All the others leave it out. In our tests on six compounds, our DFT code and VASP differed by 0.01 eV per atom on average in the coupling's effect on the formation energy.", "The hull is built from a list of measured and predicted phases of these elements, in the same method. Most of those were relaxed by a learned potential and then loosely by DFT, which in a few left the potential's cell as it was.", "The formation energy leaves out zero-point energy, which matters with so much hydrogen.", "Our list of phases has no other structure of this formula, so none was compared.", "Nearly all the compounds of At from which the hull is built are copies of like elements' compounds, so a missing competing phase is likelier than usual.", "Astatine has no stable isotope, so this crystal is radioactive.", "Its two gaps alone don't show whether spin–orbit coupling has inverted the bands.", "With spin–orbit coupling a gap in r²SCAN+rVV10 is usually too narrow, unless the bands are inverted, so it needn't be nearer the real one than the gap without."], "caution": "Some of these results are doubtful; see the notes after them.", "values": {"formation_energy_eV_per_atom": -1.118, "energy_above_hull_meV_per_atom": 0, "band_gap_eV": 0.43, "gap_is_direct": false, "least_direct_gap_eV": 0.5, "density_g_per_cm3": 8.86, "volume_Å3_per_atom": 24.0, "magnetic_order": "none", "formation_energy_with_spin_orbit_eV_per_atom": -1.015, "band_gap_with_spin_orbit_eV": 0.13, "least_direct_gap_with_spin_orbit_eV": 0.17, "dimensions_of_bonding": 2, "is_polar": false, "nearest_neighbours_Å": {"Yb–H": 2.3, "Yb–At": 3.31}, "neighbours": {"Yb": "4 H at 2.30 Å and 4 At at 3.31 Å [YbH₄At₄ square antiprism; 1 more At at 3.95 Å]", "H": "4 Yb at 2.30 Å", "At": "4 Yb at 3.31 Å"}, "shortest_distances_of_other_pairs_Å": {"Yb–Yb": 3.63}, "lowest_mixture_of_other_formulas": [{"formula": "YbH2", "space_group": "Pnma", "share_of_atoms": 0.5, "formation_energy_eV_per_atom": -0.741, "structure_is_from": "the Materials Project"}, {"formula": "YbAt2", "space_group": "P-3m1", "share_of_atoms": 0.5, "formation_energy_eV_per_atom": -1.469, "structure_is_by_analogy": true}], "energy_above_that_mixture_meV_per_atom": -12}, "structure": {"origin_choice": 2, "cell": {"a": 4.013, "c": 8.939}, "sites": [["Yb", "2c", 0.25, 0.25, 0.1262], ["H", "2a", 0.75, 0.25, 0], ["At", "2c", 0.25, 0.25, 0.6839]], "relaxed_in": "r²SCAN+rVV10", "before_relaxation": {"source": "a guess, made by putting other elements into another crystal's structure, with its cell estimated from like compounds, by learned potentials and a fit to DFT's volumes", "space_group": "P4/nmm", "origin_choice": 2, "cell": {"a": 4.006, "c": 9.368}, "sites": [["Yb", "2c", 0.25, 0.25, 0.1287], ["H", "2a", 0.75, 0.25, 0], ["At", "2c", 0.25, 0.25, 0.697]]}}, "notes_on_the_results": {"notes": ["One compound that might be among its lowest competing phases, Yb₆At₁₃ (structure by analogy, space group P-1, with 38 atoms in its primitive cell), went uncalculated, so the energy above the hull may be too low.", "DFT reaches this structure both by itself and after a learned potential has taken the relaxation's first steps. No distortion of lower symmetry was looked for, except any that an order of spins or orbitals brings, so the crystal may be unstable against one.", "With a gap as narrow as this crystal's, r²SCAN+rVV10 can put the wrong valley lowest, as it does in Ge.", "Through its 4 H, Yb shares edges with 4 Yb, and corners with 4 Yb (Yb–H–Yb 121°). That count leaves out At.", "The strongest bonds, judged by their lengths, form layers, and the shortest contact between those is At–At at 4.34 Å.", "The formation energy is relative to fcc Yb, H₂ molecules and solid At₂ (a calculated form, as the solid has never been made).", "The relaxed crystal is itself among the listed phases, one built by analogy with a form of CaHI.", "r²SCAN binds trivalent Yb too weakly, by about 0.6 eV for each Yb atom beyond its usual error, and divalent YbCl₂ by 0.4, in our tests against measurement. Spin–orbit coupling, left out unless a result names it, is strong in At. In our r²SCAN tests it raised four astatides' formation energies by 0.2 eV per At atom, lowered KAtF₄'s by as much, and narrowed the astatides' gaps by up to 0.9 eV.", "No moments survive from a start with parallel spins.", "The band gap is indirect, from Z to M. The least direct gap lies at M. r²SCAN puts ytterbium's filled 4f states too high, so the real gap may be much wider than r²SCAN's."]}, "run_times": {"relaxation_and_ground_state": ["The learned potential PET-MAD, first guess at the structure, which DFT may not use (6 atoms): 11 s on 4 vCPUs (AMD EPYC).", "Our DFT code, r²SCAN+rVV10 single point, 5 runs (6 atoms): from 11 s (72 k-points) to 28 s (512 k-points) on 4 vCPUs (Intel Xeon), summing to 1.8 min.", "Our DFT code, r²SCAN+rVV10 relaxation, 4 runs (6 atoms): from 53 s (294 k-points, 4 steps) to 4.2 min (100 k-points, 25 steps) on 4 vCPUs (Intel Xeon), summing to 7.4 min.", "Our DFT code, r²SCAN+rVV10 single point with band energies, 2 runs (6 atoms, 192 k-points): 34 s (bands at 36 k-points) and 50 s (bands at 106 k-points) on 4 vCPUs (Intel Xeon).", "Our DFT code, r²SCAN+rVV10+SOC single point with band energies (6 atoms, 72 k-points, bands at 11 k-points): 51 s on 4 vCPUs (Intel Xeon).", "Our DFT code, r²SCAN+rVV10+SOC single point with band energies (6 atoms, 72 k-points, with a search for the band edges over many further k-points): 82 s on 16 vCPUs (Intel Xeon).", "Together these used 69 vCPU-minutes."]}}